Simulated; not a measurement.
{"material": "amorphous Er₀.₇Si₀.₃O₁.₆₅ on monolayer WS₂", "family": "amorphous insulators on monolayer channels", "design": {"channel": "WS2", "host": "Er", "guest": "Si", "share": 0.3, "nitrogen": 0}, "what": "one periodic stack of amorphous Er₀.₇Si₀.₃O₁.₆₅ and monolayer WS₂, with two interfaces", "formula": "Er30W12H8O75S24Si13", "method": "A stack is periodic, with one perfect trigonal prismatic sheet of 12 formula units between the two faces of a film of the insulator. The film was melted and quenched alone by the learned potential PET-MAD, with every mass set to 25 u, and four hydrogens on each face, which extra anions balance (two H₂O in an oxide). Restraints kept it within 21 Å, the anions apart, and each hydrogen on an anion near its face. That potential, with D3's dispersion, laid the sheet on the film and set the stack's height. Then r²SCAN+rVV10 relaxed its atoms for up to about eight steps at Γ, and r²SCAN at one other k-point lined up the sheet and the film's middle by the potentials at their atoms. The insulator's edges are medians over 6 cells of the glass alone, which PET-MAD quenched and r²SCAN relaxed. They are from PBE0 with 1/ε∞ of exact exchange, in one snapshot of PET-MAD's zero-point and 300 K vibrations. The sheet is cut from the 2H crystal, as r²SCAN+rVV10 relaxes that. Its edges are the free sheet's in HSE06, each moved as spin–orbit coupling moves r²SCAN's. The code is our DFT code, but for the crystal, the spin–orbit shifts and the glass's ε∞, which are VASP's.", "check_against_measurements": {"summary": "This method failed its check, against 20 barriers for holes by photoemission on MoS₂ and WS₂ of one or more layers. A change of insulator was 1.31 eV off (root mean square), where 0.5 was allowed and predicting no change gives 1.28. The values were 1.0 eV off, and the worst, one each of TiO₂ and ZnO, 2.5 eV. Three changes of channel on silica were 0.95 eV off, against 0.57. Six conduction edges by internal photoemission were from 0.4 eV too low to 1.4 eV too high. These figures are from before hydrogen was tethered to the anions in the melt. The channel's gap, which the barrier for electrons subtracts, is unchecked, as are the density, the permittivity and the bonds.", "properties": {}}, "known_limit": "Where our DFT code holds a lanthanide's 4f shell in the core, it uses pslibrary's PAW files with an added f projector. That projector was set by agreement with VASP, so a repeat in VASP isn't wholly independent.", "caveats": ["The barriers rest on the dipoles of the film's faces, which the potential and the assumed amount of hydrogen set, and the standard errors leave that out. The potential feels no long-range field, and nothing keeps a film unpolarised. So a stack's barriers are for the film's middle, between faces whose own can differ by 2 eV. An insulator that is grown on a sheet may meet it quite differently, and its screening of the sheet's gap isn't included.", "A stack has a gap if r²SCAN gives it over 0.3 eV at its one k-point. The others are averaged in, and the mean is unsound if they are the majority.", "The learned potential treated Er as Y. DFT has Er with its 4f shell in the core, so the edges leave out any 4f levels.", "By our own rule, a cell is partly crystallised if its cations' strongest Bragg peak is over half a perfect crystal's. Glassy ones have 0.15 to 0.4 of it, and some lie between.", "The hybrid's gaps of these glasses can miss those of real films by about 2 eV either way. Silica's is 9.9 eV against a measured 8.9 (Afanas'ev and Stesmans, 2000).", "The quick quench leaves defects in some films, such as molecules of water, or silicon with under four anions."], "this_stack": {"electron_barrier_ev": 2.795, "hole_barrier_ev": 1.597, "r2scan_gap_at_one_k_point_ev": 2.293}, "mean_of_all_stacks": {"electron_barrier_ev": 2.783, "hole_barrier_ev": 1.609, "percent_with_a_gap": 100.0}, "partly_crystallised": false, "strongest_bragg_peak_of_the_cations": 0.196, "closest_pair_across_without_hydrogen": {"atoms": "S–O", "angstrom": 2.81}, "hydrogens_on_no_anion": 0, "quench_ps": 15.0, "structure_from_learned_potential": {"lattice_angstrom": [[10.97, 0.0, 0.0], [-5.485, 9.5, 0.0], [0.0, 0.0, 24.066]], "sites_fractional": [["W", 0.1629, 0.6805, 0.0606], ["S", 0.8304, 0.3473, 0.9953], ["S", 0.8301, 0.3481, 0.1253], ["W", 0.3298, 0.0128, 0.0605], ["S", 0.9971, 0.6807, 0.9951], ["S", 0.9963, 0.6801, 0.1254], ["W", 0.1638, 0.1812, 0.0602], ["S", 0.8298, 0.8474, 0.9958], ["S", 0.8307, 0.8475, 0.1256], ["W", 0.3302, 0.5147, 0.0609], ["S", 0.9967, 0.1805, 0.9958], ["S", 0.9976, 0.1826, 0.1252], ["W", 0.4963, 0.8464, 0.0614], ["S", 0.1638, 0.514, 0.9955], ["S", 0.1628, 0.5141, 0.1254], ["W", 0.497, 0.3473, 0.0604], ["S", 0.163, 0.0134, 0.9957], ["S", 0.1637, 0.0148, 0.1247], ["W", 0.6633, 0.681, 0.0609], ["S", 0.3305, 0.3493, 0.9959], ["S", 0.3305, 0.3474, 0.125], ["W", 0.8304, 0.0135, 0.0611], ["S", 0.4966, 0.6806, 0.9961], ["S", 0.496, 0.6799, 0.1265], ["W", 0.665, 0.1807, 0.0606], ["S", 0.3305, 0.8468, 0.9959], ["S", 0.3295, 0.8473, 0.126], ["W", 0.8307, 0.5143, 0.0599], ["S", 0.4987, 0.1801, 0.9966], ["S", 0.4969, 0.1788, 0.1243], ["W", 0.9961, 0.8462, 0.0605], ["S", 0.6625, 0.5141, 0.995], ["S", 0.6646, 0.5143, 0.1246], ["W", 0.9967, 0.3481, 0.0603], ["S", 0.6635, 0.0127, 0.9964], ["S", 0.6637, 0.0144, 0.126], ["O", 0.9339, 0.13, 0.8087], ["O", 0.2853, 0.7486, 0.3221], ["O", 0.2216, 0.411, 0.4451], ["O", 0.5378, 0.2174, 0.5024], ["O", 0.2684, 0.2853, 0.2614], ["Er", 0.2193, 0.5636, 0.6858], ["Er", 0.2098, 0.0809, 0.3139], ["O", 0.2214, 0.18, 0.6755], ["O", 0.5054, 0.2052, 0.6333], ["O", 0.6566, 0.4421, 0.4185], ["O", 0.5424, 0.007, 0.4563], ["O", 0.8102, 0.0442, 0.4423], ["O", 0.8154, 0.6199, 0.3277], ["Er", 0.2084, 0.6056, 0.5439], ["O", 0.453, 0.092, 0.763], ["Si", 0.9133, 0.7666, 0.2963], ["O", 0.6456, 0.3746, 0.8407], ["Er", 0.0626, 0.2751, 0.2864], ["Er", 0.5989, 0.8337, 0.4775], ["Er", 0.6973, 0.4115, 0.6221], ["O", 0.5167, 0.731, 0.6675], ["O", 0.9499, 0.3504, 0.3368], ["O", 0.6993, 0.8106, 0.3599], ["O", 0.7746, 0.7896, 0.4757], ["O", 0.0034, 0.5478, 0.7207], ["Si", 0.3709, 0.5691, 0.791], ["O", 0.902, 0.7358, 0.7348], ["O", 0.8072, 0.6411, 0.6376], ["Si", 0.2019, 0.2533, 0.4308], ["O", 0.2272, 0.8063, 0.5173], ["O", 0.837, 0.0548, 0.303], ["Er", 0.6076, 0.5656, 0.36], ["O", 0.5512, 0.6096, 0.5572], ["Er", 0.4615, 0.9091, 0.7265], ["O", 0.5876, 0.9846, 0.6461], ["O", 0.2884, 0.8681, 0.6663], ["Er", 0.4196, 0.0055, 0.5941], ["O", 0.324, 0.0086, 0.3659], ["Er", 0.7842, 0.1584, 0.3704], ["O", 0.8308, 0.3222, 0.7708], ["O", 0.6001, 0.1357, 0.3355], ["Er", 0.8282, 0.1264, 0.6361], ["O", 0.0434, 0.6318, 0.3992], ["O", 0.2805, 0.9879, 0.2466], ["O", 0.5016, 0.4667, 0.651], ["O", 0.9968, 0.1863, 0.5803], ["O", 0.6635, 0.0033, 0.7747], ["O", 0.0052, 0.8978, 0.3399], ["O", 0.7926, 0.8529, 0.7907], ["Er", 0.0455, 0.5805, 0.3112], ["O", 0.0882, 0.8883, 0.4617], ["Si", 0.353, 0.5592, 0.4213], ["Er", 0.2851, 0.0501, 0.8254], ["O", 0.5138, 0.5347, 0.2692], ["Si", 0.931, 0.8281, 0.7922], ["O", 0.7627, 0.2656, 0.4481], ["Si", 0.7266, 0.8851, 0.2986], ["O", 0.8165, 0.1866, 0.8812], ["Er", 0.7936, 0.7329, 0.5597], ["O", 0.3563, 0.7011, 0.7656], ["O", 0.4459, 0.0059, 0.8679], ["O", 0.2618, 0.0437, 0.5492], ["Si", 0.573, 0.8405, 0.6158], ["Er", 0.8237, 0.5224, 0.7886], ["Si", 0.9152, 0.3753, 0.7125], ["O", 0.4711, 0.8172, 0.5623], ["O", 0.9199, 0.7205, 0.8396], ["O", 0.1055, 0.6075, 0.6174], ["Er", 0.645, 0.1756, 0.8239], ["Er", 0.5072, 0.2097, 0.3986], ["Er", 0.6656, 0.651, 0.7054], ["O", 0.3666, 0.5457, 0.3558], ["O", 0.574, 0.8529, 0.2727], ["O", 0.3639, 0.3519, 0.5586], ["Er", 0.3728, 0.6275, 0.2746], ["O", 0.0881, 0.1494, 0.4759], ["Er", 0.2379, 0.8129, 0.4173], ["Er", 0.8706, 0.5023, 0.4571], ["O", 0.5145, 0.3114, 0.2247], ["Si", 0.6384, 0.1525, 0.4915], ["O", 0.3246, 0.2491, 0.7901], ["Er", 0.181, 0.1677, 0.5889], ["O", 0.1257, 0.1949, 0.3697], ["O", 0.0228, 0.7442, 0.2594], ["O", 0.3451, 0.6903, 0.4485], ["O", 0.2523, 0.4426, 0.7516], ["O", 0.0249, 0.3238, 0.6949], ["O", 0.8131, 0.8209, 0.2624], ["Si", 0.1442, 0.8937, 0.5243], ["Si", 0.4287, 0.4934, 0.5975], ["Er", 0.4413, 0.2668, 0.7096], ["O", 0.8086, 0.3163, 0.6594], ["O", 0.7202, 0.1399, 0.5451], ["Er", 0.9314, 0.9403, 0.4218], ["O", 0.34, 0.1973, 0.8949], ["Er", 0.1159, 0.2085, 0.7478], ["O", 0.0409, 0.061, 0.239], ["O", 0.5207, 0.5715, 0.7774], ["Er", 0.0405, 0.7369, 0.6593], ["O", 0.3504, 0.5266, 0.8555], ["O", 0.4579, 0.3131, 0.3299], ["Er", 0.4624, 0.4066, 0.8522], ["Er", 0.5337, 0.4282, 0.4947], ["Er", 0.4372, 0.9606, 0.2934], ["O", 0.0254, 0.8369, 0.5733], ["O", 0.0784, 0.9753, 0.7877], ["O", 0.5065, 0.5889, 0.4433], ["O", 0.7494, 0.5123, 0.5327], ["O", 0.2945, 0.5141, 0.6081], ["O", 0.6674, 0.4484, 0.721], ["O", 0.3532, 0.267, 0.4364], ["Si", 0.812, 0.0062, 0.7714], ["Er", 0.9407, 0.2302, 0.5012], ["O", 0.0128, 0.4547, 0.505], ["O", 0.8757, 0.0336, 0.7086], ["Si", 0.4381, 0.3647, 0.2689], ["O", 0.7321, 0.8886, 0.5952], ["O", 0.1534, 0.49, 0.2592], ["H", 0.1932, 0.8963, 0.2414], ["H", 0.5902, 0.3869, 0.204], ["H", 0.9491, 0.9713, 0.2389], ["H", 0.0926, 0.0651, 0.2055], ["H", 0.3852, 0.175, 0.9243], ["H", 0.8009, 0.1288, 0.9134], ["H", 0.4352, 0.9476, 0.8994], ["H", 0.8802, 0.1662, 0.8519]]}, "structure_after_r2scan": {"lattice_angstrom": [[10.97, 0.0, 0.0], [-5.485, 9.5, 0.0], [0.0, 0.0, 24.066]], "sites_fractional": [["W", 0.2069, 0.7074, 0.0613], ["S", 0.8751, 0.3757, 0.9955], ["S", 0.8741, 0.3741, 0.1263], ["W", 0.3737, 0.0405, 0.0613], ["S", 0.0405, 0.7078, 0.996], ["S", 0.0405, 0.707, 0.1268], ["W", 0.2076, 0.2083, 0.0605], ["S", 0.8739, 0.8735, 0.9962], ["S", 0.8737, 0.874, 0.1268], ["W", 0.3741, 0.5418, 0.0609], ["S", 0.0406, 0.2079, 0.9956], ["S", 0.0417, 0.2093, 0.126], ["W", 0.5406, 0.8737, 0.0616], ["S", 0.2075, 0.5418, 0.9955], ["S", 0.2078, 0.5414, 0.1264], ["W", 0.5407, 0.3742, 0.0609], ["S", 0.2055, 0.0388, 0.9965], ["S", 0.2074, 0.0423, 0.1264], ["W", 0.707, 0.7073, 0.0617], ["S", 0.3748, 0.3764, 0.9956], ["S", 0.3739, 0.3749, 0.1256], ["W", 0.8747, 0.0408, 0.0613], ["S", 0.5414, 0.7081, 0.996], ["S", 0.5399, 0.7071, 0.127], ["W", 0.7086, 0.2077, 0.0604], ["S", 0.374, 0.8737, 0.9964], ["S", 0.374, 0.8741, 0.1268], ["W", 0.8741, 0.5411, 0.0612], ["S", 0.5408, 0.2071, 0.9957], ["S", 0.5424, 0.2067, 0.125], ["W", 0.0401, 0.8735, 0.0617], ["S", 0.7075, 0.5416, 0.996], ["S", 0.7067, 0.5398, 0.1266], ["W", 0.0413, 0.3754, 0.0608], ["S", 0.7073, 0.0392, 0.9964], ["S", 0.7081, 0.0416, 0.1265], ["O", 0.9306, 0.1361, 0.8035], ["O", 0.267, 0.7324, 0.3291], ["O", 0.2002, 0.3909, 0.4509], ["O", 0.526, 0.2019, 0.5045], ["O", 0.2506, 0.2653, 0.2658], ["Er", 0.208, 0.5676, 0.6832], ["Er", 0.1922, 0.0638, 0.3176], ["O", 0.2113, 0.1785, 0.6721], ["O", 0.4946, 0.2, 0.6303], ["O", 0.6351, 0.4248, 0.4221], ["O", 0.5381, 0.999, 0.455], ["O", 0.8033, 0.0388, 0.4424], ["O", 0.7908, 0.6094, 0.3377], ["Er", 0.1884, 0.5959, 0.5434], ["O", 0.4425, 0.0892, 0.7564], ["Si", 0.8906, 0.7493, 0.303], ["O", 0.6294, 0.3696, 0.8325], ["Er", 0.0507, 0.2617, 0.2947], ["Er", 0.5867, 0.8224, 0.4746], ["Er", 0.6869, 0.4053, 0.6216], ["O", 0.5196, 0.7352, 0.6648], ["O", 0.9346, 0.3357, 0.3419], ["O", 0.6666, 0.7918, 0.3652], ["O", 0.7607, 0.78, 0.4752], ["O", 0.9927, 0.5497, 0.7177], ["Si", 0.3685, 0.5707, 0.7845], ["O", 0.8871, 0.7315, 0.731], ["O", 0.7965, 0.633, 0.635], ["Si", 0.1883, 0.2365, 0.435], ["O", 0.2177, 0.7998, 0.5179], ["O", 0.8152, 0.0377, 0.3085], ["Er", 0.5836, 0.5475, 0.366], ["O", 0.5445, 0.6015, 0.5574], ["Er", 0.4576, 0.909, 0.7205], ["O", 0.5835, 0.9861, 0.642], ["O", 0.2825, 0.8594, 0.6612], ["Er", 0.4106, 0.0005, 0.5914], ["O", 0.3072, 0.9945, 0.3696], ["Er", 0.7644, 0.1449, 0.3727], ["O", 0.8213, 0.3237, 0.7668], ["O", 0.5807, 0.1226, 0.3379], ["Er", 0.823, 0.1284, 0.6319], ["O", 0.0262, 0.6191, 0.4015], ["O", 0.2583, 0.9637, 0.2527], ["O", 0.4865, 0.4612, 0.6503], ["O", 0.9937, 0.1936, 0.578], ["O", 0.659, 0.009, 0.7677], ["O", 0.9889, 0.8866, 0.3433], ["O", 0.7869, 0.8589, 0.7857], ["Er", 0.0327, 0.5643, 0.3165], ["O", 0.0752, 0.8771, 0.4621], ["Si", 0.3313, 0.5404, 0.4268], ["Er", 0.2806, 0.0536, 0.8192], ["O", 0.493, 0.5208, 0.2757], ["Si", 0.9179, 0.8233, 0.7889], ["O", 0.7514, 0.2587, 0.4478], ["Si", 0.7024, 0.8683, 0.3041], ["O", 0.7986, 0.1829, 0.8732], ["Er", 0.7806, 0.7236, 0.5582], ["O", 0.3531, 0.7028, 0.7593], ["O", 0.4408, 0.0141, 0.8626], ["O", 0.249, 0.0356, 0.5502], ["Si", 0.5734, 0.8427, 0.6124], ["Er", 0.8084, 0.5186, 0.783], ["Si", 0.9076, 0.3769, 0.709], ["O", 0.4737, 0.8194, 0.5581], ["O", 0.8925, 0.7083, 0.8354], ["O", 0.0869, 0.6005, 0.6155], ["Er", 0.633, 0.1757, 0.8152], ["Er", 0.4906, 0.1955, 0.4018], ["Er", 0.6548, 0.6452, 0.7], ["O", 0.3394, 0.5202, 0.3613], ["O", 0.5502, 0.8381, 0.2774], ["O", 0.3451, 0.3479, 0.5585], ["Er", 0.3554, 0.6141, 0.2841], ["O", 0.0727, 0.1297, 0.4791], ["Er", 0.2184, 0.7972, 0.4198], ["Er", 0.8513, 0.4897, 0.4574], ["O", 0.4911, 0.2989, 0.2265], ["Si", 0.6314, 0.143, 0.4917], ["O", 0.3142, 0.2477, 0.7845], ["Er", 0.1679, 0.1613, 0.5866], ["O", 0.1146, 0.1811, 0.3732], ["O", 0.9948, 0.7164, 0.2667], ["O", 0.3241, 0.6742, 0.4514], ["O", 0.2514, 0.4456, 0.7444], ["O", 0.022, 0.3314, 0.6924], ["O", 0.7905, 0.8038, 0.2688], ["Si", 0.1322, 0.8853, 0.5248], ["Si", 0.4157, 0.4911, 0.5969], ["Er", 0.4294, 0.2631, 0.7046], ["O", 0.8019, 0.3142, 0.6556], ["O", 0.7208, 0.1366, 0.5438], ["Er", 0.9196, 0.9318, 0.4247], ["O", 0.3393, 0.1997, 0.8901], ["Er", 0.1109, 0.2158, 0.7425], ["O", 0.0214, 0.049, 0.2458], ["O", 0.5176, 0.5699, 0.7723], ["Er", 0.0252, 0.7304, 0.6566], ["O", 0.3452, 0.5264, 0.8489], ["O", 0.4446, 0.3017, 0.3343], ["Er", 0.4511, 0.4025, 0.8445], ["Er", 0.5202, 0.4135, 0.4979], ["Er", 0.4163, 0.9435, 0.3002], ["O", 0.0111, 0.8275, 0.5728], ["O", 0.0712, 0.9652, 0.7868], ["O", 0.4859, 0.5709, 0.4476], ["O", 0.7358, 0.5032, 0.5323], ["O", 0.2887, 0.5238, 0.6069], ["O", 0.6564, 0.4412, 0.7148], ["O", 0.3406, 0.2534, 0.4407], ["Si", 0.8088, 0.012, 0.7656], ["Er", 0.9348, 0.2273, 0.499], ["O", 0.997, 0.4483, 0.5043], ["O", 0.8766, 0.0427, 0.7034], ["Si", 0.4195, 0.3511, 0.2737], ["O", 0.7328, 0.8878, 0.5932], ["O", 0.1409, 0.4738, 0.2658], ["H", 0.1712, 0.8723, 0.2474], ["H", 0.5925, 0.3479, 0.2281], ["H", 0.9297, 0.9594, 0.2444], ["H", 0.0747, 0.061, 0.2121], ["H", 0.3932, 0.1768, 0.9152], ["H", 0.7801, 0.1213, 0.9044], ["H", 0.4333, 0.9503, 0.8914], ["H", 0.8693, 0.1687, 0.8449]]}, "definitions": "The barrier for holes is the channel's valence edge less the insulator's, and that for electrons is the insulator's conduction edge less the channel's. By our own rule, the glass's valence edge passes over one filled level for every 20 anions, which in oxides usually puts it 0.2 to 0.7 eV under the highest, and with nitrogen can put it further. Its conduction edge passes over up to as many empty levels that are spread over fewer than ten atoms.", "run_times": ["r²SCAN and HSE06 on the channel in our DFT code, 2 runs (3 to 12 atoms): 22 to 28 s each on 16 vCPUs (AMD EPYC, Intel Xeon).", "melt, quench and vibrations of the glass with PET-MAD, 6 runs (106 atoms): 1,964 to 2,140 s each on 4 vCPUs (AMD EPYC).", "r²SCAN relaxation of the glass in our DFT code, 6 runs (106 atoms): 131 to 493 s each on 16 vCPUs (AMD EPYC, Intel Xeon).", "levels of the glass in our DFT code, once with HSE06 and twice with dielectric-dependent PBE0, 6 runs (106 atoms): 230 to 406 s each on 16 vCPUs (AMD EPYC, Intel Xeon).", "melt and quench of the film with PET-MAD, 16 runs (126 atoms): 1,386 to 2,159 s each on 4 vCPUs (AMD EPYC).", "relaxation of the sheet on the film with PET-MAD and D3, 16 runs (162 atoms): 389 to 537 s each on 4 vCPUs (AMD EPYC).", "r²SCAN+rVV10 relaxation of the stack in our DFT code, 16 runs (162 atoms): 60 to 355 s each on 16 vCPUs (AMD EPYC, Intel Xeon)."]}